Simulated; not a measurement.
{"formula": "La2FeGa6", "space_group": "Fm-3m", "property": "magnetic moments under pressure", "method": {"name": "r²SCAN, from cells of slightly less and more volume with the shape and atoms relaxed, at 0 K", "program": "dft", "known_error": "In our tests of r²SCAN on three strongly magnetic metals, the net moment's fall with pressure was within 12% of the measured one in two of them, but three times too small in YFe₂, and in 29 crystals whose d ln m/d ln V was 1 or more, another meta-GGA found no magnetic order in half, and typically differed by a factor of two in the rest."}, "notes": ["The remaining notes are on the crystal's structure and ground state.", "r²SCAN puts the magnetic metals Cr, Fe and Co too low in energy beside many of their compounds, so one that has been made can seem unstable, most of all where that element is among its competing phases.", "r²SCAN can give a metal moments that are too large, or that the real one lacks, and can choose the wrong order."], "structure": {"cell": {"a": 8.969}, "sites": [["La", "8c", 0.25, 0.25, 0.25], ["Fe", "4a", 0, 0, 0], ["Ga", "24e", 0.2836, 0, 0]], "relaxed_in": "r²SCAN", "starting_structure": "a guess, made by putting other elements into a known structure and scaling its cell"}, "values": {"log_moment_slope_with_log_volume": 0.75, "hydrostatic_bulk_modulus_GPa": 76.4}, "ground_state": {"method": "r²SCAN", "program": "dft", "energy_above_hull_meV_per_atom": 59, "magnetic_order": "ferromagnetic"}, "notes_on_the_results": {"notes": ["With 2% less and more volume (steps of 0.02 in ln V), and the shape and atoms relaxed, in the same magnetic order, the pressure changes by +1.60 and −1.46 GPa, which is a bulk modulus of 76.4 GPa.", "The integral of the spin density's size, which is 0.41 μB per atom, changes by −1.56% when squeezed and by +1.45% when stretched, so d ln m/d ln V is 0.75. The net moment changes by −0.030 and +0.024 μB per formula unit."]}, "run_times": {"this_property": ["r²SCAN relaxation in a fixed cell, 3 runs (9 atoms, 8×8×8 k-mesh, spin-polarised, 3 steps): 15 to 22 s each on 16 vCPUs (Intel Xeon), summing to 55 s."]}}